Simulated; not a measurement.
{"formula": "Ba2ZnN2", "space_group": "I4/mmm", "property": "point defect", "of": {"defect": "Zn vacancy"}, "method": {"name": "r²SCAN supercell at one k-point, searched from several starting structures in PBEsol, corrected for its size, and set against HSE06's band edges", "program": "VASP 6.6.1, with our DFT code for the band edges and the permittivity, and pydefect 0.10.1 for the correction"}, "notes": ["Charges from +4 to −2 were calculated, in a supercell of 60 atoms whose images lie 11.8 Å apart. There, at one mean-value k-point, away from Γ, VASP relaxed 34 defect structures with PBEsol, and then, with r²SCAN, the best at each charge that the defect held. A relaxation stops, often at its first step in the second functional, once it is predicted to gain under 4 meV more in the first or 8 meV in the second, and that gain is counted. One that runs out of steps may have up to 50 meV left. The size correction (after Kumagai and Oba) uses a static permittivity of 23 to 32 by axis.", "At a charge of 0 or above, the vacancy's holes can bond the anions around it in many ways. So further starting structures brought those anions together, or moved one towards the empty site. The most promising new structures, if any, were also relaxed in r²SCAN, and count where it finds them clearly lower. A still lower one isn't ruled out."], "caution": "Some of these results are doubtful; see the notes after them.", "values": {"host_band_gap_eV": 1.28, "stable_charges": null, "transition_levels": [{"charges": "+3/+2", "above_valence_band_eV": 0.38, "below_conduction_band_eV": 0.9}, {"charges": "+2/+1", "above_valence_band_eV": null, "below_conduction_band_eV": null}], "formation_energy_with_fermi_level_at_valence_band_top_eV": {"+4": -1.3, "+3": -1.32, "+2": -0.94, "+1": null, "0": 1.34}, "formation_energy_with_fermi_level_in_mid_gap_eV": 0.34, "growth_for_these_energies": {"favours_the_defect": "most", "chemical_potentials_from_elements_at_0_K_eV": {"Zn": -0.24}, "in_equilibrium_with": ["N₂ gas at 1000 K and 1 bar", "solid Ba₁₂N₇ from our own calculations"]}, "unpaired_electrons": {"+3": 1, "+2": 2, "+1": 1}, "capture_of_a_carrier": {"charge_before": 3, "captures": "electron", "zero_phonon_line_eV": 0.9, "relaxation_energy_eV": 0.66, "mean_phonon_energy_meV": 74, "huang_rhys_factor": null, "classical_barrier_to_nonradiative_capture_eV": 0.02, "emission_peak_if_radiative_eV": null, "emission_width_at_300_K_eV": null}}, "structure": {"cell": {"a": 4.175, "c": 12.904}, "sites": [["Ba", "4e", 0, 0, 0.3444], ["Zn", "2a", 0, 0, 0], ["N", "4e", 0, 0, 0.1409]], "relaxed_in": "r²SCAN", "starting_structure": "a measured one from the Crystallography Open Database"}, "ground_state": {"method": "r²SCAN", "program": "our DFT code", "energy_above_hull_meV_per_atom": 0, "magnetic_order": "none"}, "notes_on_the_results": {"notes": ["Aligned by the mean electrostatic potential, HSE06's valence-band top lies 0.47 eV below r²SCAN's, and its conduction-band bottom 0.14 eV above r²SCAN's, whose gap is 0.66 eV with the supercell's settings. Unless it is said below, a deep level stays put while those edges move, so its depth changes by that edge's shift.", "It isn't known whether the defect can turn negative.", "At a charge of 0, one N atom nearby moves 2.7 Å, into the empty site, and then has 1 N at 1.27 Å. At a charge of +2, with two unpaired electrons and 73% of the atoms' spin on two N, one N atom nearby moves 2.5 Å, into the empty site, and then has 1 N at 1.25 Å. At a charge of +3, with one unpaired electron and 85% of the atoms' spin on two N, one N atom nearby moves 2.0 Å, into the empty site, and then has 1 N at 1.19 Å.", "At a charge of +3 the defect can capture an electron from the conduction-band bottom, which frees 0.90 eV. The atoms then move, by 5.2 amu^½ Å in mass-weighted distance, and give 0.66 eV to phonons, so the emission peaks at 0.24 eV. Of that relaxation, 0.27 eV is the correction for the cell's size, mostly for the ions' polarisation beyond it. The motion and its forces are only those within the cell. By the forces that set off that motion, the phonons' mean energy is 74 meV, and so the Huang–Rhys factor is 8.8. That makes the band 0.52 eV wide at half its height in the cold, and 0.55 eV at 300 K. The two states' parabolas cross 0.02 eV up, which is the classical barrier to capture without light. Any error in HSE06's gap passes into these energies. Stiff modes rule the phonons' mean energy, and far softer ones the atoms' motion, so that Huang–Rhys factor can't be trusted. By these energies so much of what the capture frees goes to phonons that it would hardly give light, so its peak and width are only for information. In our tests in GaN, this method's emission peaks were 0.15 to 0.9 eV too low.", "The charge +1 misses being stable by 0.12 eV. But its electron is taken to move with the conduction-band bottom from r²SCAN to HSE06, which adds 0.14 eV, while those at 0 aren't, in much the same structure. So it may be stable, and its energy and levels aren't settled. Whether a charge more negative than +1 is stable isn't known, since that turns on an energy that this method can't give.", "These numbers aren't settled, and are only for information. The charges that came out stable are +3, +2 and 0. With the Fermi level at the valence-band top, the formation energy came out at 0.32 eV at a charge of +1, 2.62 eV at −1 and 4.86 eV at −2. Counted from the valence-band top, the runs put the level (+2/0) at 1.14 eV.", "N₂ is taken as no richer than at 1000 K and 1 bar, and all else is at 0 K. With the Fermi level less than 0.47 eV above the valence-band top its energy is below zero, so it would form until it had pushed the Fermi level back.", "At a charge of +4, where it isn't stable, the last carriers may be the band's own, which only so small a cell holds near the defect. The level (+3/+2) lies inside r²SCAN's own valence band, and would leave the gap if it moved with that edge to HSE06's. Its structure at a charge of +1 isn't described here, and may differ by bonds that are broken or made. Each charge's spin was chosen at a k-point that splits degenerate levels, and in PBEsol unless another came close there, so a higher one may be the true one. Only the nearest neighbours are listed, so longer bonds may be left out.", "The remaining notes are on the crystal's structure and ground state.", "At its size, the gap in r²SCAN is typically 20 to 40% too narrow, by our tests, and can be under half the real one."], "on_the_method": {"known_error": "This sort of defect wasn't checked systematically, but donors' levels deeper than 0.1 eV were 0.4 eV from measured ones on average, and anion vacancies' 0.6 eV; formation energies were 0.5 eV off for Schottky and Frenkel pairs, nearly all in halides, and a like calculation of neutral oxygen vacancies was 0.8 eV off."}}, "run_times": {"this_property": ["Our DFT code, r²SCAN single point (5 atoms, 100 k-points): 3 s on 4 vCPUs (Intel Xeon 6975P-C).", "Our DFT code, HSE06 single point with band energies (5 atoms, 147 k-points, bands at 1 k-point): 31 s on 16 vCPUs (AMD EPYC).", "Our DFT code, r²SCAN single point with band energies (5 atoms, 147 k-points, bands at 4 k-points): 6 s on 4 vCPUs (AMD EPYC).", "Our DFT code, r²SCAN DFPT Γ-point phonons, permittivity and Born charges with their ground state (5 atoms, 400 k-points, further k-points of its own for the field's response): 21 s on 16 vCPUs (AMD EPYC).", "pydefect, finite-size charge corrections, 38 runs: 2 to 3 s each on 4 vCPUs, summing to 91 s.", "Its runs, timed or not, include those on the perfect crystal, and any on an element, but not those behind its hull of competing phases."]}}